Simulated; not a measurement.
{"formula": "Hg2SeS", "space_group": "P3m1", "property": "plasma frequency and Fermi velocity", "method": {"name": "r²SCAN+rVV10", "program": "The DFT code and BoltzTraP2 26.3.1", "known_error": "In our tests on 28 metals, its plasma frequencies missed the measured ones by 13% in the median and were mostly too high, most of all in the magnets Fe and FeSn, at 1.7 and 2.6 times the measured."}, "caution": "Some of these results are doubtful; see the notes after them.", "structure": {"cell": {"a": 4.251, "c": 6.971}, "sites": [["Hg", "1a", 0, 0, 0], ["Hg", "1b", "1/3", "2/3", 0.4777], ["Se", "1a", 0, 0, 0.6174], ["S", "1b", "1/3", "2/3", 0.1117]], "relaxed_in": "r²SCAN+rVV10", "starting_structure": "a calculated one from the Alexandria database"}, "values": {"plasma_frequency_eV": null, "rms_fermi_velocity_1e5_m_per_s": null, "resistivity_times_mean_free_path_1e-16_ohm_m2": null}, "ground_state": {"method": "r²SCAN+rVV10", "program": "dft", "energy_above_hull_meV_per_atom": 43, "magnetic_order": "none"}, "notes_on_the_results": {"notes": ["BoltzTraP2 interpolated the bands from 1648 irreducible k-points. The sums over the Fermi surface are at 300 K, without spin–orbit coupling. The plasma frequency is Drude's, unscreened. All electrons are taken to have one mean free path λ, which isn't calculated. Correlations that make electrons heavier are left out. The figures below failed a check, so they are only a guide, and aren't given as values.", "The plasma frequency is 0.26 eV in the ab plane and 0.20 along c, with a root mean square of 0.24. The root-mean-square velocity is 3.27 × 10⁵ m/s.", "The resistivity times λ is 3100 × 10⁻¹⁶ Ω m² in the ab plane and 5500 along c, with a harmonic mean of 3600. A product of over 999 isn't given as a value, since it is only rough, and the k-mesh's noise can make it far too low.", "With under 0.02 states per eV and atom at the Fermi level the sums are unsure, since the k-meshes may miss or misjudge such small pockets of carriers. The valence and conduction bands overlap by next to nothing, if at all, so the number of carriers depends strongly on the temperature.", "These figures aren't quite converged: between the two densest k-meshes that were used, the lowest, the middle and the highest plasma frequency differ by 0.01, 0.01 and 0.01 eV, and their root mean square by 4%.", "A plasma frequency under 0.2 eV may be mostly the k-mesh's noise.", "A check of the slopes at some points suggests that the interpolation makes the plasma frequency about 5% too high.", "The remaining notes are on the crystal's structure and ground state.", "Another structure of this formula, one from the Materials Project in space group P-4m2, lies 5 meV per atom below the crystal.", "The ground state's bands, in r²SCAN+rVV10, touch or overlap only slightly, and that functional can close a real gap."]}, "run_times": {"this_property": ["r²SCAN+rVV10 single point with band energies, 2 runs (4 atoms, 450 k-points): 18 s (bands at 94 k-points) and 26 s (bands at 231 k-points) on 4 vCPUs (AMD EPYC).", "r²SCAN+rVV10 single point with band energies, 5 runs (4 atoms, 450 k-points): from 7 s (bands at 320 k-points) to 25 s (bands at 1,648 k-points) on 16 vCPUs, summing to 64 s.", "BoltzTraP2, band interpolation and Boltzmann transport, 4 runs (4 atoms, 3 bands): from 3 s (94 irreducible k-points) to 14 s (1,648 irreducible k-points) on 4 vCPUs (AMD EPYC), summing to 24 s.", "Together these used 22 vCPU-minutes."]}}